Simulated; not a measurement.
{"formula": "Ta2V3Ru", "space_group": "R-3m", "property": "plasma frequency and Fermi velocity", "method": {"name": "r²SCAN", "program": "The DFT code and BoltzTraP2 26.3.1", "known_error": "In our tests on 28 metals, its plasma frequencies missed the measured ones by 13% in the median and were mostly too high, most of all in the magnets Fe and FeSn, at 1.7 and 2.6 times the measured."}, "notes": ["BoltzTraP2 interpolated the bands from 231 irreducible k-points. The sums over the Fermi surface are at 300 K, without spin–orbit coupling. The plasma frequency is Drude's, unscreened. All electrons are taken to have one mean free path λ, which isn't calculated. Correlations that make electrons heavier are left out."], "values": {"plasma_frequency_eV": 3.98, "rms_fermi_velocity_1e5_m_per_s": 3.61, "resistivity_times_mean_free_path_1e-16_ohm_m2": 12.0, "lowest_plasma_frequency_eV": 3.79, "highest_plasma_frequency_eV": 4.33, "resistivity_times_mean_free_path_along_best_axis_1e-16_ohm_m2": 10.4, "resistivity_times_mean_free_path_along_worst_axis_1e-16_ohm_m2": 13.0}, "structure": {"cell": {"a": 5.044, "c": 12.253}, "sites": [["Ta", "6c", 0, 0, 0.3741], ["V", "9d", 0.5, 0, 0.5], ["Ru", "3a", 0, 0, 0]], "relaxed_in": "r²SCAN", "starting_structure": "a calculated one from the Alexandria database"}, "ground_state": {"method": "r²SCAN", "program": "dft", "energy_above_hull_meV_per_atom": 0, "magnetic_order": "none"}, "notes_on_the_results": {"notes": ["The plasma frequency is 3.79 eV in the ab plane and 4.33 along c, with a root mean square of 3.98. On their own k-mesh, these sums have 0.70 states per eV and atom at the Fermi level.", "The resistivity times λ is 13.0 × 10⁻¹⁶ Ω m² in the ab plane and 10.4 along c, with a harmonic mean of 12.0."]}, "run_times": {"this_property": ["r²SCAN single point with band energies, 3 runs (6 atoms, 8×8×8 k-mesh): from 12 s (bands at 85 k-points) to 19 s (bands at 320 k-points) on 4 vCPUs (AMD EPYC), summing to 47 s.", "BoltzTraP2, band interpolation and Boltzmann transport, 2 runs (6 atoms, 5 bands): 4 s (231 irreducible k-points) and 5 s (85 irreducible k-points) on 4 vCPUs (Intel Xeon).", "Together these used 3.7 vCPU-minutes."]}}